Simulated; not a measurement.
{"formula": "K2Pu3Cl8", "space_group": "C2/m", "property": "relaxed structure and formation energy", "method": {"name": "r²SCAN+rVV10", "program": "dft", "known_error": "On compounds of Pa to Cm in our tests, with or without rVV10, it missed over 50 measured formation enthalpies by 0.07 to 0.08 eV per atom and 147 volumes by 2.2% on average."}, "notes": ["A learned potential took the relaxation's first steps, and DFT finished it. No distortion of lower symmetry was looked for, except any that an order of spins or orbitals brings, so the crystal may be unstable against one.", "The values with spin–orbit coupling rest on a further run, with no atom moved and the spins started along c. All the others leave it out. With Pa to Cm we haven't tested the coupling's effect on the formation energy against measurement, and it can differ much between functionals and between programs.", "The hull is built from a list of measured and predicted phases of these elements, in the same method. Most of those were relaxed by a learned potential and then loosely by DFT, which in a few left the potential's cell as it was.", "In our tests the cohesive energies of Th to Cm missed by up to 1 eV per atom.", "The density takes Pu's mass number as 244.", "A label such as Pu1 counts that element's sites, in the structure's order.", "The formation energy is relative to bcc K, distorted δ-Pu (not its usual form, antiferromagnetic in r²SCAN+rVV10, unlike the real metal) and Cl₂ molecules.", "Our list of phases has no other structure of this formula, so none was compared.", "A partly filled 5f shell has several states in r²SCAN, and a calculation can end in one that is up to 0.1 eV per atom above the lowest, with another gap and another ranking of the magnetic orders. In our tests, r²SCAN put plutonium's dihalides, Pu₂Cl₅ and Pu₂Br₅ 50 to 150 meV per atom below mixtures of the metal and the trihalide. That is doubtful, since a study of the phase diagram of Pu and PuCl₃ found no lower chloride (Los Alamos report LADC-5728).", "The moments on plutonium are the spins alone, without the orbital moment, which opposes the spin and is usually as large or larger. The real moments on plutonium, and their order, may be quite different, or they may vanish. With five 5f electrons plutonium's real moment is about 1 μB at most, and with six it is zero, so a larger spin here doesn't mean a larger real moment.", "Plutonium has no stable isotope, so this crystal is radioactive.", "With spin–orbit coupling a gap in r²SCAN+rVV10 is usually too narrow, so it needn't be nearer the real one than the gap without.", "r²SCAN+rVV10 can choose the wrong magnetic order, or give one to a crystal that really has none."], "caution": "Some of these results are doubtful; see the notes after them.", "values": {"formation_energy_eV_per_atom": -2.258, "energy_above_hull_meV_per_atom": 65, "cohesive_energy_eV_per_atom": 4.06, "band_gap_eV": 0.1, "gap_is_direct": false, "least_direct_gap_eV": 0.22, "density_g_per_cm3": 4.6, "volume_Å3_per_atom": 30.38, "magnetic_order": "ferromagnetic", "kind_of_order_is_decided_in_this_method": false, "net_moment_μB_per_formula_unit": 18.0, "formation_energy_with_spin_orbit_eV_per_atom": -2.208, "band_gap_with_spin_orbit_eV": 0.0, "dimensions_of_bonding": 3, "is_polar": false, "nearest_neighbours_Å": {"Pu–Cl": 2.8, "K–Cl": 3.01}, "neighbours": {"K": "6 Cl at 3.01 to 3.14 Å [KCl₆ trigonal prism]", "Pu1": "6 Cl (4 at 2.81 and 2 at 2.86 Å) [PuCl₆ octahedron, angles 83 to 97°]", "Pu2": "6 Cl (2 at 2.80, 2 at 2.83 and 2 at 2.92 Å) and 1 Pu at 3.56 Å [PuCl₆ octahedron, angles 83 to 105°]", "Cl1": "3 Pu (1 at 2.86 and 2 at 2.92 Å) and 1 K at 3.12 Å", "Cl2": "2 Pu at 2.80 Å and 1 K at 3.01 Å", "Cl3": "2 Pu at 2.81 and 2.83 Å and 2 K at 3.08 and 3.14 Å"}, "lowest_mixture_of_other_formulas": [{"formula": "K2PuCl5", "space_group": "Pnma", "share_of_atoms": 0.615, "formation_energy_eV_per_atom": -2.459, "structure_is_from": "the Materials Project"}, {"formula": "Pu2Cl5", "space_group": "C2/c", "share_of_atoms": 0.323, "formation_energy_eV_per_atom": -2.505, "structure_is_from": "OQMD"}, {"formula": "Pu", "share_of_atoms": 0.061}], "energy_above_that_mixture_meV_per_atom": 65}, "structure": {"cell": {"a": 15.9, "b": 7.604, "c": 6.761, "beta": 104.95}, "sites": [["K", "4i", 0.2575, 0, 0.8199], ["Pu", "2a", 0, 0, 0], ["Pu", "4h", 0, 0.2341, 0.5], ["Cl", "4i", 0.1262, 0, 0.3885], ["Cl", "4i", 0.3906, 0, 0.5741], ["Cl", "8j", 0.1121, 0.2495, 0.8988]], "relaxed_in": "r²SCAN+rVV10", "before_relaxation": {"source": "a calculated one from the Alexandria database", "space_group": "C2/m", "cell": {"a": 15.682, "b": 8.299, "c": 6.973, "beta": 107.08}, "sites": [["K", "4i", 0.2675, 0, 0.8376], ["Pu", "2a", 0, 0, 0], ["Pu", "4h", 0, 0.2479, 0.5], ["Cl", "4i", 0.1086, 0, 0.4057], ["Cl", "4i", 0.3911, 0, 0.56], ["Cl", "8j", 0.1125, 0.2304, 0.8995]]}}, "notes_on_the_results": {"notes": ["Through its 6 Cl, each Pu shares edges with 4 Pu. That count leaves out K.", "The magnetic order is undecided, since the lowest states are too close to rank with confidence.", "The band gap is indirect, from a point near k = (1.12, 0, −0.29) to the zone-boundary point k = (0.5, 0.5, −0.5). Both edges of the gap belong to the majority spin. The least direct gap within one spin lies at a point near k = (0.8, 0, 0.32). r²SCAN puts the filled 5f levels of plutonium too high and the empty ones too low, so the real gap may be much wider than r²SCAN's, as it was by 1.5 to 2 eV in our tests of three dioxides. Here k is in the reciprocal axes of the conventional cell.", "With spin–orbit coupling any gap is at most 0.05 eV."]}, "run_times": {"relaxation_and_ground_state": ["The learned potential PET-OMat, first guess at the structure, which DFT may not use (13 atoms): 7 s on 4 vCPUs (AMD EPYC).", "r²SCAN+rVV10 single point, 4 runs (13 atoms, spin-polarised): from 1.7 min to 6.3 min (both of those: 32 k-points, light settings) on 4 vCPUs (Intel Xeon), summing to 15 min.", "r²SCAN+rVV10 single point, 23 runs (spin-polarised): from 31 s (13 atoms, 48 k-points, light settings) to 11 min (26 atoms, 24 k-points, light settings) on 16 vCPUs (Intel Xeon), summing to 48 min.", "r²SCAN+rVV10 relaxation, 2 runs (13 atoms, spin-polarised): 76 s (60 k-points, 2 steps) and 7.3 min (120 k-points, 8 steps) on 16 vCPUs (Intel Xeon).", "r²SCAN+rVV10 single point with band energies, 3 runs (13 atoms, spin-polarised): from 89 s (32 k-points, bands at 17 k-points) to 2.1 min (96 k-points, bands at 111 k-points) on 16 vCPUs (Intel Xeon), summing to 5.3 min.", "r²SCAN+rVV10+SOC single point with band energies (13 atoms, 32 k-points, bands at 17 k-points): 3.2 min on 16 vCPUs (Intel Xeon).", "Together these used 18 vCPU-hours."]}}